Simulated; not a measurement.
{"formula": "Hf", "space_group": "P6/mmm", "property": "dilute substitutional solute", "of": {"solute": "Mn"}, "method": {"name": "r²SCAN supercell, relaxed in a fixed cell and corrected for its strain", "program": "dft", "known_error": "In pure non-magnetic metals, plain r²SCAN missed 22 measured heats of solution by 0.13 eV on average and up to 0.5, 32 changes of volume by 0.6 Å³ and up to 3.8, with transition metals' the worst, and 18 bindings with a vacancy by 0.07 eV and up to 0.2, and all three heats at saturation were 0.3 to 0.7 eV too high."}, "notes": ["One atom of Mn took the place of one of Hf in a supercell of 48 atoms that repeats every 9.9 Å, and the atoms were relaxed in the fixed cell. Each of two unlike sites was calculated.", "An element's sites are numbered in the order in which the structure lists them.", "The values leave out spin–orbit coupling."], "values": {"replaces": "Hf", "site": ["Hf", "2d", "1/3", "2/3", 0.5], "heat_of_solution_from_its_element_eV": 0.32, "the_same_with_the_replaced_atom_put_in_its_reference_form_eV": 0.29, "heat_of_solution_at_saturation_eV": null, "change_of_volume_Å3_per_solute_atom": -5.2, "solute_moment_μB": 3.9}, "structure": {"cell": {"a": 4.974, "c": 3.089}, "sites": [["Hf", "1a", 0, 0, 0], ["Hf", "2d", "1/3", "2/3", 0.5]], "relaxed_in": "r²SCAN", "starting_structure": "a calculated one from the Open Quantum Materials Database"}, "ground_state": {"method": "r²SCAN", "program": "dft", "energy_above_hull_meV_per_atom": 34, "magnetic_order": "none"}, "notes_on_the_results": {"notes": ["Its heat of solution on Hf2 is 0.32 eV, counted from antiferromagnetic δ-Mn (space group Im-3m, lower in r²SCAN than its usual form). The heat would be 0.88 eV on Hf1. At saturation the heat on Hf2 is 0.61 eV, with a chemical potential, counted from the element at 0 K, of −0.29 eV for Mn, in equilibrium with elemental Hf and solid HfMn₂ from the Materials Project. The higher the heat at saturation, the less dissolves. The host lies 34 meV per atom above the reference form of its element. The replaced atom is counted as joining the host itself, but the solute's chemical potential at saturation is the one beside that form, so where a compound sets it, that heat is lower than it would be beside the host. The heat at saturation isn't settled for this form of the host, and is only for information.", "With the Mn on Hf2, relaxing moves the nearest atoms: 11 Hf by 0.04 Å inwards on average. The Mn stays on the site, and as nearest neighbours has 11 Hf at 2.80 to 3.26 Å. By the cell's stress and the host's bulk modulus, each atom of Mn would shrink the crystal by 5.2 Å³, or 24% of a mean atom's volume. The Mn has a moment of 3.86 μB. A real solute's may fluctuate or be screened, which this calculation can't show, and its size and heat depend on it. The cell has a net moment of 3.45 μB, along the solute's.", "On Hf1 the Mn would change the volume by −7.3 Å³, has a moment of 4.18 μB, and has 14 Hf at 3.07 to 3.25 Å.", "No site between the atoms was calculated. Each cell was relaxed again after the Mn had been pushed 0.3 Å off its place, so that no symmetry could hold it. That gained no more than 0.02 eV. A lower form may still have been missed. Zero-point motion and the entropy of vibrations are left out.", "The remaining notes are on the crystal's structure and ground state.", "Another structure of this formula, a measured one (COD 1539076) in space group P6_3/mmc, lies 34 meV per atom below the crystal."]}, "run_times": {"this_property": ["Choice of a supercell: 5 s on 16 vCPUs (AMD EPYC).", "r²SCAN single point (3 atoms, 2,880 k-points): 15 s on 4 vCPUs (AMD EPYC).", "r²SCAN single point, 2 runs (3 atoms, 2,880 k-points): 10 s each on 4 vCPUs (AMD EPYC).", "r²SCAN single point, 4 runs (48 atoms, spin-polarised): from 46 s (3×3×3 k-mesh) to 7.0 min (180 k-points) on 16 vCPUs (AMD EPYC), summing to 14 min.", "r²SCAN relaxation in a fixed cell, 8 runs (48 atoms, 3×3×3 k-mesh): from 36 s (4 steps) to 8.8 min (spin-polarised, 6 steps) on 16 vCPUs (AMD EPYC), summing to 25 min.", "Together these used 10 vCPU-hours.", "Its runs, timed or not, include those on the perfect crystal, but not any shared ones behind its elements' energies and its competing phases."]}}